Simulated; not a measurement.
{"formula": "Zr3Co8Ir", "space_group": "R3m", "property": "magnetic ground state among collinear orders", "method": {"name": "r²SCAN", "program": "dft", "known_error": "On metals of V to Ni other than oxides and halides in our tests, it told rightly whether a magnet has a net moment or is an antiferromagnet in 82 of 96, made strong magnets' net moments 14% too large on average, and gave moments to 13 of 22 that have no magnetic order. Its competing phases and elements may have used any of our builds. Put on one zero, their energies agreed within 0.13 meV per atom in nine of ten, but about one magnetic run in fifty ended in another state."}, "notes": ["The moments are spins alone, and a site's is that within a sphere whose radius is about 0.4 of its atom's shortest bond.", "A label such as Zr1 counts that element's sites, in the structure's order.", "The values with spin–orbit coupling rest on a further run, with no atom moved and the spins started along c. All the others leave it out.", "Moments that are too large can reverse the polarisation's sign, as they do in iron.", "r²SCAN puts the magnetic metals Cr, Fe and Co too low in energy beside many of their compounds, so one that has been made can seem unstable, most of all where that element is among its competing phases.", "In our tests r²SCAN made most magnetic metals' net moments too large, a few by over half. A weak moment can be several times too large, and even a large one may not be real."], "caution": "Some of these results are doubtful; see the notes after them.", "structure": {"cell": {"a": 4.859, "c": 23.711}, "sites": [["Zr", "3a", 0, 0, 0], ["Zr", "3a", 0, 0, 0.1312], ["Zr", "3a", 0, 0, 0.5161], ["Co", "3a", 0, 0, 0.3209], ["Co", "3a", 0, 0, 0.8188], ["Co", "9b", 0.167, 0.833, 0.4022], ["Co", "9b", 0.1685, 0.8315, 0.9035], ["Ir", "3a", 0, 0, 0.635]], "relaxed_in": "r²SCAN", "starting_structure": "a calculated one from the Alexandria database"}, "values": {"magnetic_order": "ferromagnetic", "kind_of_order_is_decided_in_this_method": true, "net_moment_μB_per_formula_unit": 10.88, "magnetisation_T": 0.78, "site_moments_μB": {"Zr1": -0.28, "Zr2": -0.39, "Zr3": -0.35, "Co1": 1.87, "Co2": 1.65, "Co3": 1.63, "Co4": 1.59, "Ir": 0.47}, "spin_polarisation_at_fermi_level_percent": -37, "with_spin_orbit": {"sizes_of_spin_moments_μB": {"Zr": {"from": 0.28, "to": 0.39}, "Co": {"from": 1.59, "to": 1.87}, "Ir": 0.47}, "net_spin_moment_μB_per_formula_unit": 10.89}, "without_it_on_the_same_k_points": {"sizes_of_spin_moments_μB": {"Zr": {"from": 0.29, "to": 0.39}, "Co": {"from": 1.6, "to": 1.88}, "Ir": 0.48}, "net_spin_moment_μB_per_formula_unit": 10.91}, "list_of_orders": [{"order": "parallel spins", "energy_meV_per_magnetic_atom": 0}, {"order": "spins opposed in none of the Co1–Co3 pairs at 2.39 Å, none of the Co2–Co3 pairs at 2.42 Å, none of the Co1–Co4 pairs at 2.43 Å and all of the Co2–Co4 pairs at 2.46 Å", "energy_meV_per_magnetic_atom": 38}, {"order": "spins opposed in none of the Co1–Co3 pairs at 2.39 Å, all of the Co2–Co3 pairs at 2.42 Å, none of the Co1–Co4 pairs at 2.43 Å and none of the Co2–Co4 pairs at 2.46 Å", "energy_meV_per_magnetic_atom": 39}, {"order": "spins opposed in all of the Co1–Co3 pairs at 2.39 Å, none of the Co2–Co3 pairs at 2.42 Å, none of the Co1–Co4 pairs at 2.43 Å and none of the Co2–Co4 pairs at 2.46 Å", "energy_meV_per_magnetic_atom": 78}]}, "ground_state": {"method": "r²SCAN", "program": "dft", "energy_above_hull_meV_per_atom": 72}, "notes_on_the_results": {"notes": ["By their coarse meshes of k-points, the list's energies can be several meV off.", "The polarisation is averaged over about 0.1 eV, and is negative since it favours the minority spin.", "The opposed moments on Zr are too small to count in the order's name, and over 0.5 μB they would make it ferrimagnetic.", "This is the lowest state found from 20 collinear starts. The list's distances and energies, per Co, are from rougher runs with fewer k-points, on the structure relaxed from parallel spins. With the two compared states relaxed and with the full k-points, the best other state of short period (spins opposed in all of the Co1–Co3 pairs at 2.39 Å, all of Co2–Co3 at 2.42 Å, none of Co1–Co4 at 2.43 Å and none of Co2–Co4 at 2.46 Å) lies 64 meV per Co higher. An order that turns over less often, as with two layers up and two down, or unevenly, as with one spin in four, lies closer to parallel spins, at +30 meV per Co with the full k-points, but isn't counted as the best other state. At least one more order whose period is longer than the shortest in its direction lies closer too, and isn't counted either. The list leaves out further states, from +55 up.", "The best other state, which lay at +91 meV per Co in the rougher runs, has relaxed into a structure that differs from the ground state's by a strain of up to 3.4% and shifts of up to 0.12 Å. A start with parallel spins that is relaxed from there reaches no clearly lower form."]}}